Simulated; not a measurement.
{"step": "Al(CH3CH(CH2)CH3)(CH2CHCH2)* → Al(CH2CHCH2)* + CH3CH(CH2)CH3*", "abbreviations": {"CH3CH(CH2)CH3": "isobutyl, C4H9"}, "face": "IrAl(110)", "about": "Part of a network of reactions for the thermal atomic layer deposition of IrAl on itself. The slab was cut from the crystal at rev-vdW-DF2's lattice (a = 3.006 Å), and is 6.5 Å thick, with its lowest 50% of atoms held and Al and Ir outermost. In rev-vdW-DF2 it had the lowest surface energy, by only 1 to 3%, of 8 endings of 5 low-index faces that aren't polar, each in its smallest cell, at chemical potentials midway between those of the film's equilibria with its two neighbouring solids. In rev-vdW-DF2's tests of this slab with Cl, CO and an adatom, a finer k-mesh than the energies' moved an energy of adsorption by up to 0.04 eV (2.2%), a wider cell (where the site was the same) by 0.02 eV (1.0%), and more held layers by 0.08 eV (4.1%), where the percentages are of those energies' mean size.", "method": "Plane-wave PAW DFT in our DFT code. rev-vdW-DF2 made the structures and vibrations, from starts that learned potentials proposed, and r²SCAN+rVV10, optB88-vdW and RPBE are single points on those structures. optB88-vdW is close kin to rev-vdW-DF2, so their agreement shows little, and RPBE has no dispersion, so it binds large fragments too weakly. A star marks what is adsorbed. Each fragment is alone in its cell on a clean face, where a film that grows is crowded and rough. Energies are electronic, with no zero-point energy unless they say so. The slab is Al32Ir32, with its lowest 32 atoms held, in a cell of 1.02 nm² by 25 Å, with a dipole correction. Its k-mesh is 2×2 shifted for structures and 3×3 for energies, which are extrapolated from a Gaussian smearing of 0.2 eV. Each energy had a search for lower electronic states. rev-vdW-DF2's also tested for a magnet, and the other methods have spin only where it found one. Wavenumbers are with the slab held still, so by the reduced mass the stretch of a bond to one of its atoms is too low, by up to about half where that atom is much the lighter. Reactants and products are each at their lowest found, and apart, from runs that aren't among those timed here. Atoms count as bonded within 1.22 times the sum of their covalent radii plus 0.1 Å, and hollows of different stacking aren't told apart.", "search": "The learned potential PET-MAD began 18 scans and 40 guesses with the bonds half made, and refined the lowest, which it also tried at 24 other places. Another learned potential climbed from 32 copies of the lowest tops. DFT tried 3 of the lowest paths, and a lower one may exist. Moves between sites and conformers are taken to be faster than the step. One calculator jumped between all these structures, which is the likely cause of any warning on its trajectory's energy.", "known_errors": ["Against 15 barriers of small molecules on Ru, Rh, Ir and NiAl, derived from measurements (three are those of functionals that match molecular beams, one of them RPBE), the mean absolute error was 0.41 eV (46% of the mean size) in rev-vdW-DF2, 0.50 (55%) in r²SCAN+rVV10, 0.35 (39%) in optB88-vdW and 0.16 (18%) in RPBE. On average rev-vdW-DF2 put the 7 from the gas 0.56 eV (77%) too low, the 5 splittings on the surface 0.29 eV (31%) too low and the 3 recombinations 0.28 eV (22%) too high. In rev-vdW-DF2, 29 differences between them of over 0.2 eV (0.87 on average) were 58% off, and 86% had the right sign. So rev-vdW-DF2 missed our pass mark (0.2 eV and 25%, with differences under 50% off and 85% right in sign). RPBE met it. Trends between faces are barely tested. No measured case had a halogen, a precursor or a large ligand, or was on Mo or a silicide.", "In all 26 whole reactions that were checked against tabulated enthalpies (of metal halides, carbonyls and RuO₄), all four methods put the way from the gaseous precursor to the film too far uphill, by a mean 1.6 to 1.9 eV a molecule (47% to 57% of the mean size). Their spread doesn't show this error, and how it's shared among the steps is unknown.", "A random 162 steps were searched again on PET-MAD alone, about three times as hard and from another seed. In rev-vdW-DF2 its top was over 0.1 eV lower (about 14% of a typical barrier) in 24, and that much higher in 11. Only 10 of the lower ones were converged saddles that lead to the products, and those were at most 0.5 eV lower.", "As a test of the program alone, VASP made r²SCAN+rVV10 single points on the same structures for 1099 steps of smaller fragments without spin. Its barriers differed from our DFT code's by a mean 0.004 eV (0.6% of their mean size), and by at most 0.03."], "outcome": "The top is a saddle that was converged on DFT's forces, with a negative curvature along its mode. DFT relaxations from its two sides gave the structures before and after it. Those could stop at 0.05 eV/Å, so either may be a shelf and no true minimum.", "top_above_the_reactants_eV": {"rev-vdW-DF2": 0.91, "r²SCAN+rVV10": 1.0, "optB88-vdW": 0.93, "RPBE": 1.14, "range": "0.23 eV, 23% of their mean size (0.09 eV without RPBE)"}, "reaction_energy_eV": {"rev-vdW-DF2": 0.35, "r²SCAN+rVV10": 0.35, "optB88-vdW": 0.42, "RPBE": 0.51, "range": "0.16 eV, 39% of their mean size (0.07 eV without RPBE)", "signs": "agree"}, "rates": {"about": "By transition-state theory, at kT/h over the highest in free energy of the top and the two sides, with no tunnelling, diffusion or count of equivalent paths. Where two fragments meet, a constant is per site, and is to be multiplied by both coverages. The adsorbate's atoms vibrate harmonically on a rigid slab, with imaginary modes and those under 50 cm⁻¹ raised to that, which understates the entropy of what is loosely bound.", "°C": [200, 300, 400], "forward": {"rev-vdW-DF2_zero_point_change_to_the_top_eV": -0.02, "rev-vdW-DF2_prefactor_over_the_top_at_300_°C_per_s": "2.6e+12", "log10_rate_constant_per_s": {"rev-vdW-DF2": [2.9, 4.6, 5.7], "r²SCAN+rVV10": [1.9, 3.8, 5.1], "optB88-vdW": [2.7, 4.4, 5.6], "RPBE": [0.5, 2.6, 4.0], "range": [2.4, 2.0, 1.7], "range_without_RPBE": [1.0, 0.8, 0.6]}}, "backward": {"rev-vdW-DF2_zero_point_change_to_the_top_eV": -0.02, "rev-vdW-DF2_prefactor_over_the_top_at_300_°C_per_s": "5.3e+12", "log10_rate_constant_per_s": {"rev-vdW-DF2": [6.9, 7.9, 8.6], "r²SCAN+rVV10": [6.0, 7.2, 8.0], "optB88-vdW": [7.4, 8.3, 9.0], "RPBE": [6.2, 7.3, 8.1], "range": [1.4, 1.1, 1.0], "range_without_RPBE": [1.4, 1.1, 1.0]}}}, "in_rev-vdW-DF2": {"apart": {"Al(CH3CH(CH2)CH3)(CH2CHCH2)*": "Al to 2 Al and 2 Ir; C to 1 Al; C to 1 Ir (×2)", "Al(CH2CHCH2)*": "Al to 1 Al and 2 Ir; C to 1 Ir (×2)", "CH3CH(CH2)CH3*": "C to 1 Ir"}, "along_the_path": {"before": {"eV_against_the_top_on_the_structures_mesh": -0.24, "parting_Al1–C2_Å": 2.29, "bonded": "Al to 1 Al and 2 Ir; C to 1 Ir (×3)"}, "top": {"eV_against_the_top_on_the_structures_mesh": 0.0, "parting_Al1–C2_Å": 2.98, "bonded": "Al to 2 Al and 1 Ir; C to 1 Ir (×3)"}, "after": {"eV_against_the_top_on_the_structures_mesh": -0.49, "parting_Al1–C2_Å": 4.5, "bonded": "Al to 1 Al and 2 Ir; C to 1 Ir (×3)"}}, "at_the_top": {"bonds_to_the_slab_Å": {"Al1–Ir(s)": [2.31], "Al1–Al(s)": [2.89, 3.09], "C2–Ir(s)": [2.19], "C15–Ir(s)": [2.19], "C18–Ir(s)": [2.3]}, "own_bonds_Å": {"C2–C5": 1.54, "C5–C7": 1.53, "C5–C11": 1.53, "C15–C18": 1.43, "Al1–C20": 1.99, "C18–C20": 1.51}, "bader_charge_e": 0.62, "bader_charges_e": {"Al1": 1.78, "C2": -0.14, "C5": 0.07, "C7": 0.01, "C11": 0.02, "C15": -0.14, "C18": -0.1, "C20": -0.65}, "work_function_eV": {"clean": 5.22, "with_it": 4.04}, "d_band_centre_of_the_bonded_atoms_when_clean_eV": -1.69, "largest_move_of_a_slab_atom_Å": 0.26, "wavenumbers_cm-1": "26i 42 59 79 109 117 127 151 172 216 225 227 290 294 344 369 380 400 446 552 606 646 661 794 805 871 888 923 926 934 971 1006 1009 1055 1063 1142 1148 1173 1183 1195 1268 1293 1334 1341 1343 1365 1372 1422 1429 1438 1444 1448 2489 2841 2901 2903 2904 2920 2954 2962 2963 2982 2995 2996 2999 3044", "structure_Å": "Al1 0.00 0.00 1.97; C2 -0.70 -2.89 2.14; H3 -0.47 -1.89 2.65; H4 0.24 -3.43 2.33; C5 -1.81 -3.52 3.01; H6 -2.25 -4.35 2.42; C7 -2.92 -2.53 3.35; H8 -3.34 -2.04 2.46; H9 -3.76 -3.03 3.87; H10 -2.54 -1.74 4.01; C11 -1.21 -4.11 4.29; H12 -2.00 -4.57 4.92; H13 -0.73 -3.32 4.90; H14 -0.46 -4.87 4.07; C15 -3.14 2.71 2.07; H16 -2.56 3.57 2.44; H17 -4.21 2.78 2.30; C18 -2.51 1.43 2.18; H19 -3.21 0.58 2.25; C20 -1.24 1.20 2.97; H21 -0.67 2.14 3.09; H22 -1.50 0.84 3.98; Al(s) -0.04 2.28 -0.12; Al(s) -1.89 -0.29 -0.20; Ir(s) 0.80 -0.23 -0.19; Ir(s) -0.98 -2.69 -0.01; Ir(s) -2.65 2.16 0.01"}}, "run_times": ["a search for a fragment's poses with the learned potential PET-MAD (86 atoms): 1,490 s on 16 vCPUs (Intel Xeon).", "a search for a step's saddles with the learned potential PET-MAD (86 atoms): 1,352 s on 16 vCPUs (Intel Xeon).", "rev-vdW-DF2 search for a saddle and its ends in our DFT code, with the learned potential PET-MAD choosing the steps (86 atoms): 835 s on 16 vCPUs (Intel Xeon).", "rev-vdW-DF2 relaxation of a slab in our DFT code (64 atoms): 18 s on 16 vCPUs (AMD EPYC).", "rev-vdW-DF2 single point on a slab in our DFT code, with a search for lower electronic states, 3 runs (64 to 86 atoms): 13 to 244 s each on 16 vCPUs (AMD EPYC).", "r²SCAN+rVV10 single point on a slab in our DFT code, with a search for lower electronic states, 2 runs (64 to 86 atoms): 79 to 181 s each on 16 vCPUs (AMD EPYC).", "optB88-vdW single point on a slab in our DFT code, with a search for lower electronic states, 2 runs (64 to 86 atoms): 30 to 45 s each on 16 vCPUs (AMD EPYC).", "RPBE single point on a slab in our DFT code, with a search for lower electronic states, 2 runs (64 to 86 atoms): 19 to 86 s each on 16 vCPUs (AMD EPYC, Intel Xeon).", "searches for saddles and their ends with a learned potential, and not DFT (86 atoms): 22 s on one shared H100.", "rev-vdW-DF2 force constants of an adsorbate by finite differences in our DFT code, 4 runs (86 atoms): 316 to 1,154 s each on 16 vCPUs (AMD EPYC, Intel Xeon)."]}